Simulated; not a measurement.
{"material": "amorphous SiO₂/largely crystalline HfO₂ with an oxide layer of 50% Sc and 50% W", "family": "dipole layers between amorphous silica and largely crystalline hafnia", "design": {"dopant": "W", "codopant": "Sc", "share": 50}, "added_cations_1e14_per_cm2": {"Sc": 3.63, "W": 3.63}, "method": "Learned potentials made this structure. NEP89 quenched the two films, and PET-MAD relaxed them, and then, with every mass set to 25 u, melted the middle of the stack at 5000 K, held it at 3200 K for 4.5 ps, cooled it to 1400 K in 9 ps and then to 100 K, and relaxed it. r²SCAN at 500 eV (PAW, Γ point, dipole correction) then relaxed it for up to 12 steps, towards 0.12 eV/Å. Atoms tagged 0 stayed where the potentials put them, and those tagged 2 moved as one body. The undoped stacks' and crystalline oxides' values were calculated beforehand in the DFT code, with the same PAW files. A threshold shift is the vacuum step of a blank, which is the same stack with a layer of HfO₂, less this stack's.", "check_against_measurements": "This method missed its check: for six elements, differences between mean shifts were 0.32 V off, where 0.25 was allowed and predicting no change gives 0.44. That supports a large change's direction, and not its size. The other quantities are unchecked. Measured with Sc alone, in other stacks: −0.05 V for a whole film of its oxide, with fixed charge taken out (Adachi et al., ECS Transactions 11(4), 157, 2007). No measured shift was compared for W.", "limits": "There is no silicon channel, gate metal or fixed charge, and the layer was put at the interface by hand. The potentials have no explicit long-range electrostatics. PET-MAD's energies favour large dipoles more than r²SCAN's do, so it probably exaggerates differences between layers. The slab's free faces can set its gap. The melt's height is fixed by an assumed volume for each oxide, which the added thickness mostly repeats.", "note": "This is one small glass. Its step scatters from glass to glass by 0.6 to 1.2 V, depending on the layer, so only the mean of many is a prediction. A state's shares are as the DFT code divides it among the atoms, and another division would give other shares.", "zero_of_the_shifts": "The blank only adds HfO₂ to HfO₂, which should shift nothing, yet its vacuum step lies 0.26 ± 0.05 V from that of the stack with no layer, for an unknown cause. So the zero of these shifts is unsure by about that much, and those from the blank were mostly more negative than the measured ones. This layer's mean shift is negative from the blank and positive from the stack with no layer, so the calculation doesn't show which way it moves a threshold.", "threshold_shift_of_all_cells_V": {"mean": -0.121, "standard_error": 0.074, "cells": 128, "mean_from_the_stack_with_no_layer": 0.144}, "r2SCAN": {"vacuum_step_hafnia_less_silica_eV": -0.396, "slab_gap_eV": 3.423, "highest_filled_state_shares": {"O": 0.96, "Si": 0.0, "Hf": 0.02, "W": 0.01, "Sc": 0.0}, "lowest_empty_state_shares": {"O": 0.38, "Si": 0.0, "Hf": 0.09, "W": 0.52, "Sc": 0.01}, "threshold_shift_V": -1.458, "largest_force_left_eV_per_angstrom": 0.286, "dopants": {"Sc": {"effective_coordination_number": 4.55, "oxygen_bond_angstrom": 2.036, "share_of_its_oxygens_on_Si": 0.47, "share_of_its_oxygens_on_Hf": 0.27}, "W": {"effective_coordination_number": 4.81, "oxygen_bond_angstrom": 1.859, "share_of_its_oxygens_on_Si": 0.0, "share_of_its_oxygens_on_Hf": 0.67}}, "Si_O_Si_bridges": 43, "oxygens_on_one_Si": 9, "O_O_bonds": 0}, "structure_from_the_learned_potentials": {"cell_angstrom": [10.5, 10.5, 30.0], "elements": "O O O O O O O O O O Si O O Si O Si O Si Si Si O O Si O Si Si O O O O O O O O O Si Si Si Si O O O O Si Si Si Si O O O O O O Si O Si Si Si O Si Si O O O Si O O O O O O O Hf O O Hf O O O Hf Hf O Hf O Hf Hf Hf Hf O Hf O O Hf O O O Hf Hf Hf O O O O O O O O O O O O Hf Hf O Hf Hf O O O Hf O O Hf O O O O O Hf O O O O O O Hf O O Hf O O O O Hf O O O W O O Sc O O Sc O O O W O O O O O Sc O O Sc W O W", "tags": "00000010100110011001011100111000000101111111001101010010101110101011111111121122221111221121212211222221111222121122121111112121212212212211222211111111111111111111111111", "positions_angstrom": [[5.554, 1.892, 6.438], [6.562, 4.452, 5.93], [10.26, 9.547, 7.875], [0.335, 1.472, 8.994], [4.855, 10.169, 7.802], [3.696, 0.195, 5.462], [8.095, 2.137, 12.467], [0.95, 10.071, 5.548], [1.416, 9.231, 12.841], [6.982, 8.707, 7.903], [5.445, 3.518, 6.732], [7.474, 7.126, 15.445], [6.299, 1.545, 10.813], [2.313, 3.588, 6.366], [0.058, 5.784, 8.141], [3.352, 7.143, 9.579], [0.191, 5.637, 13.084], [0.138, 5.9, 6.526], [1.889, 1.726, 8.598], [3.836, 7.13, 12.707], [4.656, 7.613, 8.708], [1.81, 7.672, 9.189], [4.837, 9.772, 14.036], [7.742, 3.622, 10.028], [2.177, 0.62, 5.922], [10.296, 10.442, 9.204], [6.441, 4.006, 12.218], [1.906, 1.33, 12.236], [10.004, 0.543, 12.311], [8.821, 9.131, 5.845], [3.919, 3.954, 6.274], [5.776, 3.847, 8.322], [0.394, 7.495, 6.177], [2.238, 0.575, 7.53], [6.264, 9.827, 5.662], [6.012, 0.066, 11.395], [7.304, 8.705, 6.29], [2.774, 2.517, 11.484], [1.218, 6.113, 9.246], [3.981, 5.307, 15.73], [8.97, 10.094, 10.133], [6.161, 5.671, 10.223], [3.642, 7.525, 11.135], [0.584, 4.676, 11.851], [7.601, 5.665, 6.372], [6.919, 4.729, 9.126], [8.912, 9.81, 11.763], [4.918, 0.012, 12.564], [7.612, 5.646, 7.994], [2.822, 5.588, 9.278], [9.173, 5.46, 5.926], [9.33, 8.516, 12.655], [2.057, 3.175, 7.913], [10.387, 9.056, 6.333], [0.945, 10.019, 10.366], [5.102, 0.3, 6.318], [6.166, 5.568, 11.853], [5.566, 8.991, 8.668], [0.441, 5.671, 10.575], [1.144, 10.473, 11.912], [7.144, 2.828, 11.346], [7.103, 7.134, 5.835], [4.681, 5.71, 12.604], [1.957, 2.213, 5.499], [9.664, 2.229, 12.819], [1.336, 4.87, 6.016], [5.728, 9.546, 10.172], [7.119, 6.667, 12.451], [2.039, 3.972, 11.723], [10.127, 3.356, 11.759], [2.782, 1.915, 9.942], [7.354, 9.944, 12.157], [0.587, 7.543, 13.612], [10.481, 2.973, 17.553], [5.356, 9.776, 20.179], [1.319, 7.166, 23.006], [6.388, 4.454, 15.025], [1.748, 3.162, 19.542], [8.318, 5.801, 24.482], [10.069, 4.502, 24.111], [4.821, 1.917, 23.009], [4.821, 5.798, 24.478], [3.226, 6.337, 20.276], [9.011, 6.85, 17.952], [6.62, 8.159, 19.947], [6.17, 4.859, 20.56], [6.567, 9.75, 24.108], [6.571, 4.505, 24.109], [8.499, 1.672, 20.897], [6.926, 10.187, 16.892], [6.567, 8.278, 22.716], [1.324, 0.675, 20.519], [1.318, 1.916, 23.01], [7.87, 9.707, 20.464], [1.317, 8.606, 24.531], [8.317, 0.548, 24.485], [9.775, 10.429, 20.485], [9.994, 6.526, 19.839], [10.067, 9.752, 24.109], [3.07, 3.027, 22.724], [10.069, 3.028, 22.723], [8.316, 8.607, 24.528], [4.822, 3.358, 24.535], [4.908, 10.36, 17.124], [4.297, 4.651, 20.53], [6.847, 3.186, 19.816], [2.841, 3.017, 14.767], [4.815, 0.548, 24.481], [10.069, 8.277, 22.719], [3.069, 8.279, 22.719], [5.38, 2.178, 14.704], [8.318, 7.166, 23.004], [3.433, 10.494, 20.497], [9.958, 1.191, 18.942], [4.818, 7.166, 23.004], [3.07, 4.502, 24.111], [3.032, 7.774, 16.38], [1.319, 5.797, 24.479], [6.647, 8.337, 17.939], [6.599, 0.977, 20.312], [8.273, 7.084, 20.83], [6.291, 9.69, 14.822], [7.338, 6.303, 17.2], [5.114, 2.803, 17.148], [8.32, 3.359, 24.535], [7.7, 4.088, 17.292], [10.066, 5.749, 22.523], [7.57, 1.536, 15.952], [8.319, 1.915, 23.01], [4.703, 1.584, 20.916], [1.318, 3.355, 24.538], [3.061, 0.5, 22.524], [7.229, 0.963, 18.425], [3.069, 5.751, 22.524], [10.064, 0.499, 22.525], [3.234, 9.4, 17.571], [4.818, 8.606, 24.532], [6.566, 0.5, 22.524], [8.72, 2.996, 18.828], [1.316, 6.777, 20.834], [1.316, 0.547, 24.483], [6.57, 5.75, 22.521], [6.571, 3.028, 22.721], [3.067, 9.753, 24.109], [3.18, 8.599, 19.386], [10.214, 2.438, 14.271], [10.159, 8.755, 19.355], [6.518, 3.015, 16.083], [2.964, 0.706, 18.698], [2.004, 1.835, 16.864], [4.472, 3.764, 13.839], [4.97, 7.176, 20.916], [1.185, 9.697, 17.292], [7.254, 8.046, 13.8], [3.604, 10.307, 14.887], [3.186, 5.644, 18.376], [1.288, 5.144, 16.013], [10.398, 8.414, 17.33], [0.124, 7.853, 15.521], [0.905, 6.978, 18.024], [4.174, 2.741, 12.156], [2.491, 6.915, 13.516], [9.411, 4.616, 19.676], [0.981, 3.141, 15.666], [4.836, 8.164, 13.503], [8.895, 9.391, 16.932], [3.817, 1.602, 15.87], [2.706, 6.009, 16.678], [6.422, 6.085, 19.044], [1.269, 1.815, 18.623]]}, "structure_after_r2SCAN": {"cell_angstrom": [10.5, 10.5, 30.0], "elements": "O O O O O O O O O O Si O O Si O Si O Si Si Si O O Si O Si Si O O O O O O O O O Si Si Si Si O O O O Si Si Si Si O O O O O O Si O Si Si Si O Si Si O O O Si O O O O O O O Hf O O Hf O O O Hf Hf O Hf O Hf Hf Hf Hf O Hf O O Hf O O O Hf Hf Hf O O O O O O O O O O O O Hf Hf O Hf Hf O O O Hf O O Hf O O O O O Hf O O O O O O Hf O O Hf O O O O Hf O O O W O O Sc O O Sc O O O W O O O O O Sc O O Sc W O W", "tags": "00000010100110011001011100111000000101111111001101010010101110101011111111121122221111221121212211222221111222121122121111112121212212212211222211111111111111111111111111", "positions_angstrom": [[5.554, 1.892, 6.438], [6.562, 4.452, 5.93], [10.26, 9.547, 7.875], [0.335, 1.472, 8.994], [4.855, 10.169, 7.802], [3.696, 0.195, 5.462], [8.144, 2.126, 12.433], [0.95, 10.071, 5.548], [1.483, 9.156, 12.793], [6.982, 8.707, 7.903], [5.445, 3.518, 6.732], [7.954, 7.228, 15.213], [6.369, 1.534, 10.767], [2.313, 3.588, 6.366], [0.058, 5.784, 8.141], [3.349, 7.128, 9.538], [0.141, 5.489, 13.036], [0.138, 5.9, 6.526], [1.889, 1.726, 8.598], [3.834, 7.074, 12.621], [4.656, 7.613, 8.708], [1.804, 7.655, 9.164], [4.946, 9.663, 13.952], [7.768, 3.638, 10.016], [2.177, 0.62, 5.922], [10.296, 10.442, 9.204], [6.491, 4.0, 12.214], [1.966, 1.252, 12.188], [10.046, 0.491, 12.265], [8.821, 9.131, 5.845], [3.919, 3.954, 6.274], [5.776, 3.847, 8.322], [0.394, 7.495, 6.177], [2.238, 0.575, 7.53], [6.264, 9.827, 5.662], [6.06, 0.068, 11.364], [7.304, 8.705, 6.29], [2.817, 2.446, 11.44], [1.236, 6.092, 9.226], [4.098, 5.105, 15.339], [8.941, 10.142, 10.068], [6.124, 5.655, 10.184], [3.636, 7.523, 11.076], [0.616, 4.575, 11.807], [7.601, 5.665, 6.372], [6.919, 4.729, 9.126], [8.951, 9.808, 11.672], [4.976, 0.006, 12.541], [7.612, 5.646, 7.994], [2.837, 5.575, 9.224], [9.173, 5.46, 5.926], [9.384, 8.473, 12.479], [2.057, 3.175, 7.913], [10.387, 9.056, 6.333], [0.926, 9.966, 10.341], [5.102, 0.3, 6.318], [6.204, 5.55, 11.802], [5.566, 8.991, 8.668], [0.508, 5.62, 10.566], [1.188, 10.402, 11.888], [7.182, 2.823, 11.329], [7.103, 7.134, 5.835], [4.72, 5.687, 12.511], [1.957, 2.213, 5.499], [9.72, 2.171, 12.744], [1.336, 4.87, 6.016], [5.742, 9.537, 10.166], [7.221, 6.612, 12.329], [2.094, 3.901, 11.737], [10.199, 3.237, 11.627], [2.808, 1.858, 9.905], [7.41, 9.941, 12.1], [0.602, 7.413, 13.449], [10.822, 2.716, 17.433], [5.71, 9.4, 19.876], [1.66, 6.728, 22.678], [6.874, 4.687, 15.391], [2.088, 2.952, 19.396], [8.66, 5.362, 24.154], [10.41, 4.063, 23.783], [5.162, 1.479, 22.681], [5.162, 5.359, 24.15], [3.573, 5.814, 19.981], [9.399, 6.488, 17.674], [6.936, 7.79, 19.6], [6.576, 4.539, 20.192], [6.908, 9.311, 23.78], [6.913, 4.066, 23.781], [8.851, 1.272, 20.586], [7.245, 9.941, 16.65], [6.909, 7.839, 22.388], [1.678, 0.447, 20.286], [1.659, 1.477, 22.682], [8.234, 9.314, 20.11], [1.659, 8.168, 24.203], [8.658, 0.11, 24.158], [10.114, 10.055, 20.188], [10.293, 6.092, 19.547], [10.408, 9.313, 23.781], [3.411, 2.588, 22.397], [10.41, 2.589, 22.395], [8.657, 8.168, 24.2], [5.164, 2.919, 24.208], [5.296, 10.182, 16.981], [4.709, 4.211, 20.196], [7.191, 2.808, 19.598], [2.986, 2.768, 14.572], [5.157, 0.11, 24.153], [10.41, 7.838, 22.391], [3.41, 7.84, 22.391], [5.626, 2.457, 14.576], [8.66, 6.727, 22.676], [3.769, 10.122, 20.17], [10.368, 0.815, 18.663], [5.159, 6.727, 22.676], [3.411, 4.063, 23.783], [3.386, 7.555, 16.084], [1.661, 5.358, 24.152], [6.949, 8.042, 17.611], [6.924, 0.594, 20.016], [8.563, 6.649, 20.504], [6.44, 9.573, 14.626], [7.671, 6.055, 16.796], [5.495, 2.614, 17.113], [8.661, 2.92, 24.208], [8.169, 3.688, 17.188], [10.407, 5.31, 22.196], [7.732, 1.372, 15.684], [8.66, 1.476, 22.683], [5.048, 1.197, 20.602], [1.66, 2.917, 24.211], [3.403, 0.061, 22.197], [7.664, 0.68, 18.16], [3.41, 5.312, 22.197], [10.406, 0.061, 22.198], [3.563, 9.218, 17.202], [5.16, 8.167, 24.204], [6.907, 0.061, 22.197], [9.073, 2.569, 18.664], [1.659, 6.322, 20.495], [1.657, 0.108, 24.155], [6.912, 5.311, 22.193], [6.913, 2.59, 22.394], [3.409, 9.314, 23.781], [3.501, 8.404, 19.008], [10.299, 2.366, 14.178], [10.568, 8.374, 19.128], [6.848, 2.927, 16.02], [3.293, 0.485, 18.437], [2.354, 1.717, 16.712], [4.423, 3.757, 13.66], [5.283, 6.758, 20.559], [1.495, 9.472, 17.031], [7.454, 8.028, 13.612], [3.804, 10.216, 14.918], [3.525, 5.294, 18.026], [1.484, 4.914, 15.781], [10.727, 8.189, 17.159], [0.362, 7.654, 15.328], [1.349, 6.726, 17.66], [4.259, 2.676, 11.993], [2.479, 6.75, 13.362], [9.733, 4.216, 19.516], [1.176, 2.932, 15.544], [4.814, 8.106, 13.407], [9.236, 9.175, 16.82], [4.135, 1.59, 15.776], [2.898, 5.823, 16.423], [6.767, 5.748, 18.636], [1.641, 1.59, 18.472]]}, "run_times": ["melt and quench of 2 cells with the learned potential PET-MAD, 64 runs (170 atoms): 4,254 to 5,451 s each on 4 vCPUs (AMD EPYC).", "r²SCAN relaxation, 128 runs (170 atoms): 150 to 1,060 s each on 16 vCPUs (AMD EPYC, Intel Xeon).", "HSE06 single point, 4 runs (170 atoms): 448 to 1,343 s each on 16 vCPUs (AMD EPYC, Intel Xeon)."]}